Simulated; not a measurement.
{"material": "Fm-3m LaSe(100) on Fd-3m YPt₂(100)", "family": "joints between two conductors", "design": {"substrate": "YPt2", "film": "LaSe", "fit": 1}, "method": "One abrupt interface between two stoichiometric slabs in vacuum, at 0 K, with the film strained to the substrate. Indices are on the axes of each space group's standard setting. Each crystal was relaxed beforehand in r²SCAN+rVV10 in VASP. The learned potential PET-MAD ranked its faces and endings, and with D3 chose the arrangement, and but for magnetic metals and some other magnets set the film's thinning and inner displacements and each slab's far face, which DFT holds as they are. r²SCAN+rVV10 in our DFT code (PAW, 480 eV, dipole correction) relaxed up to 6 Å on each side of the interface, and the same atoms of each slab alone, for up to three pairs of endings. The values are those of the pair with the highest work of separation less the cost of its two cuts, which is the potential's less what the bare slabs gain in DFT.", "check_against_measurements": {"summary": "The works were compared with published values for 30 pairs. The 6 pairs of solid elements, whose values rest on estimated surface energies, were 0.27 J/m² off (root mean square), but the 24 of a metal on a carbide, nitride or boride, mostly measured as liquid drops and then raised by 28% (the median by which the solid metals' calculated surface energies exceed their liquids' measured surface tensions), were 1.3 J/m² too high on average, and their differences hardly beat predicting none (1.15 against 1.26 J/m²). The work functions of 41 faces, nearly all of elements, were 0.31 eV off, and 0.11 eV too low on average. Works between other compounds, and the distance, are unchecked. About a fifth of the library was added after this comparison: most of its magnets, ordered alloys and semimetals, every crystal of over 24 atoms, and those with Pr, Nd or a noble gas.", "properties": {"work of separation": {"bar": "missed, with an error in a change of 1.18 J/m², against a bar of 0.45 and 1.44 for predicting no change", "least_change_taken_as_resolved": "1.45 J/m²"}, "contact potential": {"bar": "missed, with an error in a change of 0.41 eV, against a bar of 0.30 and 0.82 for predicting no change", "least_change_taken_as_resolved": "0.45 eV"}}}, "warnings": ["Nothing tests how far the two crystals would react in time, or whether this interface could be grown. Other faces, endings or oxygen contents can give very different values."], "caution": "Some of these results are doubtful; see the notes after them.", "substrate": {"formula": "YPt2", "space_group": "Fd-3m", "lattice_lengths_A": [7.633, 7.633, 7.633], "face": "(100)", "cells_in_the_ending": 1, "outer_planes_before_relaxing": "Pt₂, Y at 1.0 Å, Pt₂ at 1.9 Å, Y at 2.9 Å", "on_the_relaxed_bare_face": "each element's outermost atom lies at a depth of 0.0 Å for Pt and 0.6 Å for Y", "bare_work_function_eV": 4.44}, "film": {"formula": "LaSe", "space_group": "Fm-3m", "lattice_lengths_A": [6.083, 6.083, 6.083], "face": "(100)", "cells_in_the_ending": 1, "outer_planes_before_relaxing": "LaSe, LaSe at 3.0 Å", "on_the_relaxed_bare_face": "each element's outermost atom lies at a depth of 0.0 Å for Se and 0.3 Å for La", "note": "The lattice lengths are the unstrained crystal's, and the bare levels the strained film's.", "bare_work_function_eV": 2.32}, "fit": "8 cells of LaSe(100) on 5 of YPt₂(100), with [010] along [01-3], in 145.6 Å² and 169 atoms; the film is strained by −0.8% and −0.8% in the plane and +0.4% along its normal", "values": {"work_of_separation_J_per_m2": 1.82, "shortest_distance_across_A": 2.58, "contact_potential_eV": -2.13}, "standard_errors": {}, "definitions": {"work_of_separation_J_per_m2": "The energy to part the interface into two relaxed slabs, with the film still strained.", "shortest_distance_across_A": "The shortest distance between an atom of the substrate and one of the film.", "contact_potential_eV": "The film's work function less the substrate's, on the bare faces that join."}, "search": ["the learned potential PET-MAD, with D3's dispersion, relaxed 30 placings of 3 pairs of endings, and has a work of separation of 1.93 J/m² for this one", "YPt₂ ends, before relaxing and in one cell of its face, in Pt₂, Y at 1.0 Å, Pt₂ at 1.9 Å, Y at 2.9 Å", "LaSe ends, before relaxing and in one cell of its face, in LaSe, LaSe at 3.0 Å"], "other_endings": ["in the same DFT with YPt₂ ending in Pt, Y at 1.0 Å, Pt₂ at 1.9 Å, Y at 2.9 Å (the cut goes through a plane of Pt₂, and leaves it partly filled, with Pt), which ranks 0.08 J/m² behind: contact potential −1.61 eV and work of separation 1.67 J/m², with a bare work function of 3.93 eV for YPt₂ and Se–Pt nearest across (its joined cell's furthest atom, of Pt, moved 2.46 Å; less sure, for a rearranged joined cell)", "in the same DFT with YPt₂ ending in Y, Pt₂ at 1.0 Å, Y at 1.9 Å, Pt₂ at 2.9 Å, which ranks 0.24 J/m² behind: contact potential −1.08 eV and work of separation 1.52 J/m², with a bare work function of 3.40 eV for YPt₂ and La–Pt nearest across (its joined cell's furthest atom, of Y, moved 2.61 Å; less sure, for a rearranged joined cell, a rearranged bare slab and the start of a reaction or of mixing)"], "bonding": "shortest distance across 2.58 Å (Se–Pt, the film's atom first); contacts within 1.17 times their covalent radii and 0.7 Å of both atoms' shortest: Se–Pt 1.4 per nm² at 2.58–2.67 Å, La–Pt 11.0 per nm² at 2.67–3.38 Å, Se–Y 1.4 per nm² at 3.12–3.38 Å, La–Y 1.4 per nm² at 3.42–3.46 Å", "structure": {"cell_A": [[5.397, 10.794, 0.0], [-10.794, 5.397, 0.0], [0.0, 0.0, 38.4]], "symbols": "Y Pt Pt Y Pt Pt Y Pt Pt Y Pt Pt Y Pt Pt Y Pt Pt Y Pt Pt Y Pt Pt Y Pt Pt Y Pt Pt Y Pt Pt Y Pt Pt Y Pt Pt Y Pt Pt Y Pt Pt Y Pt Pt Y Pt Pt Y Pt Pt Y Pt Pt Y Pt Pt Y Pt Pt Y Pt Pt Y Pt Pt Y Pt Pt Y Pt Pt Y Pt Pt Y Pt Pt Y Pt Pt Y Pt Pt Y Pt Pt Y Pt Pt Y Pt Pt Y Pt Pt Y Pt Pt Y Pt Pt La Se La Se La Se La Se La Se La Se La Se La Se La Se La Se La Se La Se La Se La Se La Se La Se La Se La Se La Se La Se La Se La Se La Se La Se La Se La Se La Se La Se La Se La Se La Se La Se", "substrate_atoms": 105, "positions_from_the_learned_potential_A": [[-3.08, 5.4, 7.17], [-5.34, 9.37, 8.02], [-5.33, 6.84, 8.02], [-2.77, 8.1, 9.07], [-1.59, 5.41, 9.65], [-4.29, 5.4, 10.06], [-5.46, 8.1, 10.91], [-2.68, 6.76, 11.77], [-2.67, 9.47, 11.79], [-5.4, 5.4, 12.74], [-4.05, 8.1, 13.69], [-1.35, 8.1, 13.69], [-2.67, 5.43, 14.62], [-5.32, 9.57, 15.53], [-5.42, 6.84, 15.67], [-2.83, 8.19, 16.53], [-1.33, 5.28, 17.4], [-3.98, 5.34, 17.38], [-5.44, 7.69, 18.93], [-2.64, 6.81, 19.14], [-2.68, 9.38, 19.25], [-3.08, 10.8, 7.17], [-5.34, 14.77, 8.02], [-5.33, 12.23, 8.02], [-2.77, 13.5, 9.07], [-1.59, 10.8, 9.65], [-4.29, 10.79, 10.06], [-5.46, 13.49, 10.91], [-2.68, 12.15, 11.77], [-8.07, 4.07, 11.79], [-5.4, 10.79, 12.74], [-4.05, 13.49, 13.69], [-1.35, 13.49, 13.69], [-2.68, 10.85, 14.63], [-5.36, 14.96, 15.47], [-5.37, 12.26, 15.63], [-2.6, 13.5, 16.58], [-1.26, 11.06, 17.67], [-3.95, 10.95, 17.47], [-5.44, 13.44, 18.36], [-2.73, 12.13, 19.66], [-2.92, 14.73, 19.26], [-8.47, 5.4, 7.17], [0.06, 3.98, 8.02], [0.07, 1.44, 8.02], [-8.17, 8.1, 9.07], [-6.99, 5.41, 9.65], [-9.68, 5.4, 10.06], [-0.06, 2.7, 10.91], [-8.08, 6.76, 11.77], [-8.07, 9.47, 11.79], [0.0, 0.0, 12.74], [1.35, 2.7, 13.69], [-6.75, 8.1, 13.69], [-8.09, 5.41, 14.63], [0.04, 4.14, 15.46], [-0.06, 1.46, 15.67], [-7.98, 8.09, 16.54], [-6.73, 5.37, 17.55], [-9.41, 5.47, 17.39], [0.06, 2.78, 18.48], [-8.14, 6.7, 19.46], [-8.01, 9.32, 19.15], [2.32, 5.4, 7.17], [0.06, 9.37, 8.02], [0.07, 6.84, 8.02], [2.63, 8.1, 9.07], [-6.99, 10.8, 9.65], [1.11, 5.4, 10.06], [-0.06, 8.1, 10.91], [2.72, 6.76, 11.77], [2.72, 9.47, 11.79], [0.0, 5.4, 12.74], [1.35, 8.1, 13.69], [4.05, 8.1, 13.69], [-8.08, 10.83, 14.64], [-0.13, 9.53, 15.62], [-0.04, 6.83, 15.64], [2.65, 8.14, 16.55], [-6.72, 10.84, 17.41], [1.4, 5.36, 17.39], [-0.02, 7.94, 18.43], [2.62, 6.86, 19.22], [2.9, 9.47, 19.66], [2.32, 10.8, 7.17], [-5.34, 3.98, 8.02], [0.07, 12.23, 8.02], [-2.77, 2.71, 9.07], [3.81, 10.8, 9.65], [1.11, 10.79, 10.06], [-0.06, 13.49, 10.91], [-2.68, 1.36, 11.77], [-2.67, 4.07, 11.79], [0.0, 10.79, 12.74], [-4.05, 2.7, 13.69], [-1.35, 2.7, 13.69], [2.71, 10.8, 14.64], [-5.44, 4.13, 15.52], [0.11, 12.21, 15.69], [-2.68, 2.7, 16.51], [4.03, 10.66, 17.44], [1.35, 10.58, 17.59], [-5.28, 3.1, 18.6], [-2.65, 1.44, 19.17], [-2.56, 4.05, 19.41], [-4.08, 3.37, 30.93], [-6.78, 4.72, 31.23], [-6.78, 4.72, 28.07], [-4.08, 3.37, 28.02], [-4.16, 3.39, 24.97], [-6.84, 4.76, 24.9], [-7.04, 4.85, 21.64], [-4.44, 3.36, 21.82], [-1.38, 8.77, 30.93], [-4.08, 10.12, 31.23], [-4.08, 10.12, 28.07], [-1.38, 8.77, 28.02], [-1.32, 8.75, 25.03], [-4.01, 10.09, 24.92], [-3.88, 10.11, 21.68], [-1.12, 8.7, 22.04], [2.66, 10.12, 30.93], [-0.03, 11.47, 31.23], [-0.03, 11.47, 28.07], [2.66, 10.12, 28.02], [2.66, 10.12, 25.07], [-0.03, 11.46, 24.99], [0.05, 11.08, 20.59], [2.6, 10.12, 22.12], [-9.48, 6.07, 30.93], [-1.38, 2.03, 31.23], [-1.38, 2.02, 28.07], [-9.48, 6.07, 28.02], [-9.53, 6.1, 25.05], [-1.46, 2.06, 24.95], [-1.68, 2.09, 21.78], [-9.75, 6.19, 22.04], [-0.03, 4.72, 30.93], [-2.73, 6.07, 31.23], [-2.73, 6.07, 28.07], [-0.03, 4.72, 28.02], [-0.03, 4.71, 25.05], [-2.73, 6.06, 24.93], [-2.69, 6.03, 21.72], [-0.0, 4.68, 22.03], [-6.78, 11.47, 30.93], [1.32, 7.42, 31.23], [1.32, 7.42, 28.07], [-6.78, 11.47, 28.02], [-6.72, 11.44, 25.07], [1.38, 7.39, 24.97], [1.55, 7.32, 21.83], [-6.55, 11.42, 22.07], [-2.73, 12.82, 30.93], [-5.43, 14.17, 31.23], [-5.43, 14.16, 28.07], [-2.73, 12.82, 28.02], [-2.71, 12.81, 25.04], [-5.42, 14.17, 24.91], [-5.43, 14.22, 21.75], [-2.68, 12.8, 22.1], [-5.43, 7.42, 30.93], [-8.13, 8.77, 31.23], [-8.13, 8.77, 28.07], [-5.43, 7.42, 28.02], [-5.42, 7.41, 25.03], [-8.12, 8.77, 24.98], [-8.11, 8.76, 21.82], [-5.37, 7.43, 21.97]], "relaxed_positions_A": [[-3.08, 5.4, 7.17], [-5.34, 9.37, 8.02], [-5.33, 6.84, 8.02], [-2.77, 8.1, 9.07], [-1.59, 5.41, 9.65], [-4.29, 5.4, 10.06], [-5.46, 8.1, 10.91], [-2.68, 6.76, 11.77], [-2.67, 9.47, 11.79], [-5.4, 5.4, 12.74], [-4.05, 8.1, 13.69], [-1.35, 8.1, 13.69], [-2.69, 5.43, 14.63], [-5.32, 9.58, 15.54], [-5.43, 6.86, 15.7], [-2.83, 8.21, 16.54], [-1.32, 5.33, 17.39], [-3.98, 5.35, 17.4], [-5.46, 7.68, 18.9], [-2.65, 6.8, 19.16], [-2.69, 9.37, 19.25], [-3.08, 10.8, 7.17], [-5.34, 14.77, 8.02], [-5.33, 12.23, 8.02], [-2.77, 13.5, 9.07], [-1.59, 10.8, 9.65], [-4.29, 10.79, 10.06], [-5.46, 13.49, 10.91], [-2.68, 12.15, 11.77], [-8.07, 4.07, 11.79], [-5.4, 10.79, 12.74], [-4.05, 13.49, 13.69], [-1.35, 13.49, 13.69], [-2.68, 10.86, 14.61], [-5.37, 14.97, 15.47], [-5.38, 12.26, 15.62], [-2.58, 13.5, 16.58], [-1.21, 11.11, 17.8], [-3.91, 10.97, 17.44], [-5.43, 13.48, 18.35], [-2.92, 12.13, 19.65], [-2.86, 14.75, 19.32], [-8.47, 5.4, 7.17], [0.06, 3.98, 8.02], [0.07, 1.44, 8.02], [-8.17, 8.1, 9.07], [-6.99, 5.41, 9.65], [-9.68, 5.4, 10.06], [-0.06, 2.7, 10.91], [-8.08, 6.76, 11.77], [-8.07, 9.47, 11.79], [0.0, 0.0, 12.74], [1.35, 2.7, 13.69], [-6.75, 8.1, 13.69], [-8.09, 5.41, 14.63], [0.03, 4.18, 15.44], [-0.05, 1.49, 15.72], [-8.0, 8.09, 16.55], [-6.73, 5.34, 17.55], [-9.41, 5.42, 17.4], [0.07, 2.81, 18.5], [-8.14, 6.71, 19.41], [-7.99, 9.36, 19.17], [2.32, 5.4, 7.17], [0.06, 9.37, 8.02], [0.07, 6.84, 8.02], [2.63, 8.1, 9.07], [-6.99, 10.8, 9.65], [1.11, 5.4, 10.06], [-0.06, 8.1, 10.91], [2.72, 6.76, 11.77], [2.72, 9.47, 11.79], [0.0, 5.4, 12.74], [1.35, 8.1, 13.69], [4.05, 8.1, 13.69], [-8.08, 10.82, 14.64], [-0.19, 9.56, 15.63], [-0.01, 6.86, 15.66], [2.67, 8.13, 16.56], [-6.69, 10.85, 17.43], [1.4, 5.34, 17.4], [-0.02, 7.97, 18.44], [2.61, 6.81, 19.24], [2.77, 9.43, 19.58], [2.32, 10.8, 7.17], [-5.34, 3.98, 8.02], [0.07, 12.23, 8.02], [-2.77, 2.71, 9.07], [3.81, 10.8, 9.65], [1.11, 10.79, 10.06], [-0.06, 13.49, 10.91], [-2.68, 1.36, 11.77], [-2.67, 4.07, 11.79], [0.0, 10.79, 12.74], [-4.05, 2.7, 13.69], [-1.35, 2.7, 13.69], [2.7, 10.82, 14.64], [-5.42, 4.16, 15.51], [0.08, 12.24, 15.73], [-2.68, 2.7, 16.55], [4.05, 10.68, 17.47], [1.38, 10.6, 17.53], [-5.26, 3.12, 18.64], [-2.68, 1.4, 19.22], [-2.53, 4.03, 19.37], [-4.1, 3.36, 30.96], [-6.79, 4.71, 31.27], [-6.79, 4.71, 28.1], [-4.1, 3.36, 28.06], [-4.19, 3.37, 25.0], [-6.86, 4.75, 24.93], [-7.05, 4.85, 21.68], [-4.48, 3.32, 21.93], [-1.4, 8.76, 30.96], [-4.1, 10.11, 31.27], [-4.1, 10.1, 28.1], [-1.4, 8.76, 28.06], [-1.34, 8.73, 25.07], [-4.03, 10.08, 24.93], [-3.93, 10.1, 21.67], [-1.15, 8.75, 22.11], [2.65, 10.11, 30.96], [-0.05, 11.46, 31.27], [-0.05, 11.45, 28.1], [2.65, 10.11, 28.06], [2.64, 10.09, 25.1], [-0.04, 11.45, 25.02], [0.08, 11.12, 20.61], [2.63, 10.09, 22.15], [-9.49, 6.06, 30.96], [-1.4, 2.01, 31.27], [-1.4, 2.01, 28.1], [-9.49, 6.06, 28.06], [-9.55, 6.1, 25.08], [-1.48, 2.03, 24.97], [-1.69, 2.08, 21.8], [-9.75, 6.17, 22.08], [-0.05, 4.71, 30.96], [-2.75, 6.06, 31.27], [-2.75, 6.06, 28.1], [-0.05, 4.71, 28.06], [-0.05, 4.69, 25.08], [-2.75, 6.05, 24.94], [-2.7, 6.0, 21.71], [-0.02, 4.68, 22.07], [-6.8, 11.46, 30.96], [1.3, 7.41, 31.27], [1.3, 7.41, 28.1], [-6.8, 11.46, 28.06], [-6.73, 11.43, 25.1], [1.36, 7.36, 24.98], [1.53, 7.32, 21.81], [-6.59, 11.41, 22.13], [-2.75, 12.81, 30.96], [-5.45, 14.16, 31.27], [-5.45, 14.15, 28.1], [-2.75, 12.8, 28.06], [-2.73, 12.79, 25.07], [-5.43, 14.16, 24.91], [-5.4, 14.19, 21.73], [-2.63, 12.76, 22.13], [-5.45, 7.41, 30.96], [-8.14, 8.76, 31.27], [-8.14, 8.76, 28.1], [-5.45, 7.41, 28.06], [-5.43, 7.41, 25.06], [-8.13, 8.76, 24.99], [-8.13, 8.75, 21.82], [-5.38, 7.42, 22.0]], "largest_force_eV_per_A": 0.036}, "notes_on_the_results": {"warnings": ["The joined cell has rearranged, moving an atom of La in LaSe by 1.4 Å, and another search could end elsewhere."]}, "run_times": ["structure search with the learned potential PET-MAD and D3 (169 atoms): 367 s on 16 vCPUs (AMD EPYC).", "r²SCAN+rVV10 relaxation of a slab in our DFT code, 7 runs (64 to 169 atoms): 118 to 891 s each on 16 vCPUs (AMD EPYC, Intel Xeon).", "r²SCAN+rVV10 single point of a slab in our DFT code, 3 runs (169 atoms): 393 to 549 s each on 60 vCPUs (Intel Xeon).", "r²SCAN+rVV10 single point of a slab in our DFT code, 4 runs (64 to 105 atoms): 53 to 287 s each on 16 vCPUs (AMD EPYC)."]}